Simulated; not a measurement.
{"formula": "CoI2", "space_group": "P-3m1", "property": "relaxed structure and ground state", "method": {"name": "r²SCAN+D4", "program": "dft", "in_general": "The crystal is relaxed with density functional theory in a plane-wave PAW code, using r²SCAN+D4, with spin. That is r²SCAN, a meta-GGA functional, with the D4 correction for dispersion forces. DFT starts from a learned potential's guess (PET-MAD or PET-OMat) where that lies near the starting structure, and from the starting structure too where the guess goes far. A few collinear magnetic orders are tried wherever a moment survives, and the relaxation keeps the starting symmetry unless such an order lowers it. All this is at 0 K, for perfectly ordered crystals, without zero-point energy, spin–orbit coupling or a Hubbard U. D4 adds an attraction between pairs of atoms, whose strength goes by their elements, their numbers of neighbours and their estimated charges, and a term for triples. For many elements the pairs' strength can change abruptly with the number of neighbours, which put steps of up to 40 meV per atom in the energies of their measured crystals as we scaled the cells. Such steps turned up with Be, Na, Mg, K, Ca, Cr, Mn, Fe, Co, Ni, Rb, Sr, Tc, Ru, Pd, In, Sn, Cs, Ba, Eu, Re, Os, Tl and Pb, though seldom with some of them. Smaller ones, of up to about 7 meV per atom, also turned up with some of the other elements, most often Mo and W.", "caveats": ["Spin–orbit coupling, which is left out, may narrow this gap. In our tests on 207 iodides, pooled over methods from PBE and r²SCAN to hybrids and G₀W₀, it took 0.2 eV off the gap in the median, and up to 0.5."]}, "notes": ["The dispersion term of r²SCAN+D4 can change abruptly with an atom's number of neighbours. As we scaled measured crystals' cells, this put steps of up to 9 meV per atom in the energies of some with Co. We didn't check this crystal or its elements' references for such a step. One could make its cell and energy wrong."], "caution": "Some of these results are doubtful; see the notes after them.", "values": {"volume_Å3_per_atom": 31.19, "density_g_per_cm3": 5.55, "formation_energy_eV_per_atom": -0.248, "band_gap_eV": 1.1, "least_direct_gap_eV": 1.13, "magnetic_order": "antiferromagnetic", "net_spin_moment_μB_per_formula_unit": 0.0, "largest_atomic_spin_moment_μB": 2.51}, "structure": {"cell": {"a": 4.026, "c": 6.667}, "sites": [["Co", "1a", 0, 0, 0], ["I", "2d", "1/3", "2/3", 0.231]], "relaxed_in": "r²SCAN+D4", "starting_structure": "a calculated one from the Materials Project", "before_relaxation": {"space_group": "P-3m1", "cell": {"a": 3.892, "c": 6.634}, "sites": [["Co", "1a", 0, 0, 0], ["I", "2d", "1/3", "2/3", 0.2228]]}}, "measured": ["Measured at an unlisted temperature: a = 3.960 Å and c = 6.650 Å (Wyckoff, Crystal Structures, volume 1, 1963; COD 9009100). The relaxed volume is 3.6% larger. Only the cell is compared, since that entry's coordinates are uncertain."], "notes_on_the_results": {"notes": ["Relaxed CoI₂: space group P-3m1, 3 atoms in the primitive cell, 31.19 Å³ per atom, 5.55 g/cm³", "Neighbours: Co has 6 I at 2.79 Å [CoI₆ octahedron]. I has 3 Co at 2.79 Å.", "The strongest bonds, judged by their lengths, form layers, and the shortest contact between those is I–I at 4.27 Å.", "Formation energy: −0.248 eV per atom, from ferromagnetic fcc Co (space group Fm-3m; r²SCAN+D4 puts this form 26 meV per atom lower than hcp Co) and solid I₂ (space group Cmce).", "Magnetism: antiferromagnetic, with no net moment. Spins are opposed in 2/3 of the Co–Co pairs at 4.03 Å. The moments within atomic spheres, whose radii are about 0.4 of each atom's shortest bond and so grow with it, are Co ±2.51, I ±0.04 μB.", "This is the lowest state found from 23 collinear starts. On one structure close to the final one, rougher runs with fewer k-points give the states these energies in meV per Co, by the share of Co–Co pairs that are opposed: this order (2/3 at 4.03 Å, all at 6.67 Å and 1/3 at 6.97 Å), −8.9; none at 4.03 Å, all at 6.67 Å and none at 6.97 Å, −7.1; 2/3 at 4.03 Å, none at 6.67 Å and 2/3 at 6.97 Å, −2.6; 2/3 at 4.03 Å, all at 6.67 Å and 2/3 at 6.97 Å, −0.7; parallel, 0. With each relaxed and with the full k-points, this state lies 8.6 meV per Co below parallel spins.", "The starting symmetry leaves electrons in a partly filled degenerate level, which this order's lower symmetry splits. Parallel spins weren't found with the same distortion, so the small difference between the two may hold more than a coupling of the spins, and isn't counted as one.", "Band gap (r²SCAN+D4): 1.10 eV, indirect. The least direct gap is 1.13 eV. That is in the zone of the magnetic cell, which is 4 times as large as the crystal's primitive cell and folds its bands. Spin–orbit coupling, which is left out, may narrow this gap. In our tests on 207 iodides, pooled over methods from PBE and r²SCAN to hybrids and G₀W₀, it took 0.2 eV off the gap in the median, and up to 0.5."]}, "run_times": {"this_calculation": ["r²SCAN+D4 single point, 24 runs: from 2 s (3 atoms, 288 k-points, light settings) to 64 s (6 atoms, 96 k-points, spin-polarised, light settings) on 4 vCPUs, summing to 8.3 min.", "r²SCAN+D4 single point, 7 runs (12 atoms, spin-polarised, light settings): from 9 s (72 k-points) to 84 s (128 k-points) on 16 vCPUs, summing to 3.8 min.", "r²SCAN+D4 relaxation, 6 runs (spin-polarised): from 19 s (3 atoms, 243 k-points, 5 steps) to 1.9 min (6 atoms, 144 k-points, 10 steps) on 4 vCPUs, summing to 4.8 min.", "r²SCAN+D4 relaxation, 6 runs (spin-polarised): from 13 s (6 atoms, 288 k-points, 2 steps) to 8.2 min (12 atoms, 72 k-points, 15 steps) on 16 vCPUs, summing to 17 min.", "r²SCAN+D4 relaxation, with its SCF unconverged, 2 runs (12 atoms, spin-polarised): 94 s (50 k-points) and 1.7 min (72 k-points) on 16 vCPUs (Intel Xeon).", "r²SCAN+D4 single point with band energies, 3 runs (12 atoms, 96 k-points, spin-polarised): from 35 s (bands at 10 k-points) to 54 s (bands at 36 k-points) on 16 vCPUs, summing to 2.1 min.", "Together these used 7.7 vCPU-hours."]}}